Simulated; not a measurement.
{"formula": "MgSeO4", "space_group": "Cmcm", "property": "point defect", "of": {"defect": "F on O's site", "site": ["O", "8f", 0, 0.2444, 0.0406]}, "method": {"name": "HSE06 supercell at one k-point, with the atoms held where r²SCAN left them after a search in PBEsol, and corrected for its size", "program": "VASP 6.6.1, with our DFT code for the band gap and the permittivities, and pydefect 0.10.1 for the correction", "known_error": "Twenty donors' levels were 0.13 eV from measured ones on average, but the eight deeper than 0.1 eV were 0.3 off and the worst 1.2."}, "notes": ["Charges from +1 to −1 were calculated, in a supercell of 96 atoms whose images lie 10.9 Å apart. There, at one mean-value k-point, away from Γ, VASP relaxed twelve defect structures with PBEsol, and then, with r²SCAN, the best at each charge that the defect held. A relaxation stops, often at its first step in the second functional, once it is predicted to gain under 4 meV more in the first or 8 meV in the second, and that gain is counted. One that runs out of steps may have up to 50 meV left. The size correction (after Kumagai and Oba) uses a static permittivity of 5.5 to 9.4 by axis. Of two sites it is on the one that is lowest at a charge of +1, by 0.10 eV in PBEsol. Its other charges were started only there, and on another site its levels may differ.", "Only the nearest neighbours are listed, so longer bonds may be left out.", "The remaining notes are on the crystal's structure and ground state.", "The gap in r²SCAN is typically 20 to 30% too narrow, by our tests."], "caution": "Some of these results are doubtful; see the notes after them.", "values": {"host_band_gap_eV": 5.34, "stable_charges": [1, 0, -1], "transition_levels": [{"charges": "+1/0", "above_valence_band_eV": 2.64, "below_conduction_band_eV": 2.7}, {"charges": "0/-1", "above_valence_band_eV": 2.77, "below_conduction_band_eV": 2.57}]}, "structure": {"cell": {"a": 5.441, "b": 8.197, "c": 6.504}, "sites": [["Mg", "4a", 0, 0, 0], ["Se", "4c", 0, 0.3517, 0.25], ["O", "8f", 0, 0.2444, 0.0406], ["O", "8g", 0.2472, 0.4717, 0.25]], "relaxed_in": "r²SCAN", "starting_structure": "a calculated one from the Materials Project"}, "ground_state": {"method": "r²SCAN", "program": "our DFT code", "energy_above_hull_meV_per_atom": 0, "magnetic_order": "none"}, "notes_on_the_results": {"notes": ["VASP then ran HSE06 on three of the defect's structures and on the perfect cell, with the atoms held. Those are the states that were stable in r²SCAN or might become so, and the hybrid hasn't tested any other charge. The valence-band top is the perfect cell's highest level, moved by r²SCAN's step from its k-point to the true top, and the gap of 5.3 eV is HSE06's by our DFT code.", "As the Fermi level rises through the gap, the defect's charge goes from +1 to 0, then −1. (+1/0) lies 2.64 eV above the valence-band top and 2.70 eV below the conduction-band bottom. (0/−1) lies 2.77 eV above the valence-band top and 2.57 eV below the conduction-band bottom.", "Counting from the valence-band top, the study from r²SCAN's energies, in the same gap, has (+1/0) at 2.43 eV; (0/−1) at 2.82 eV.", "At a charge of +1, it has 1 Se at 1.77 Å and 1 Mg at 2.18 Å, where O had 1 Se at 1.62 Å and 1 Mg at 2.02 Å. At a charge of 0, with one unpaired electron and 97% of the atoms' spin on one F, one Se and three O, it has 1 Mg at 1.93 Å and 1 Se at 2.12 Å, where O had 1 Se at 1.62 Å and 1 Mg at 2.02 Å, and lies 0.5 Å off the site. At a charge of −1, it has 1 Mg at 1.88 Å, where O had 1 Se at 1.62 Å and 1 Mg at 2.02 Å (of which 1 Se is now 2.55 Å away), and lies 1.0 Å off the site.", "The charge 0 is stable by only 0.06 eV, which is within this method's error, so it may not be stable at all. HSE06 often makes so wide a gap too narrow, by a few tenths of an eV or, in the widest, by over 2 eV, so levels may lie further from one edge or both than is given, and one just inside the true gap may be missed."]}, "run_times": {"this_property": ["Our DFT code, r²SCAN single point (12 atoms, 60 k-points): 7 s on 4 vCPUs (AMD EPYC).", "Our DFT code, HSE06 single point with band energies (12 atoms, 45 k-points, bands at 2 k-points): 25 s on 16 vCPUs (AMD EPYC).", "Our DFT code, r²SCAN single point with band energies (12 atoms, 180 k-points, bands at 4 k-points): 11 s on 4 vCPUs (AMD EPYC).", "Our DFT code, r²SCAN DFPT Γ-point phonons, permittivity and Born charges with their ground state (12 atoms, 60 k-points, further k-points of its own for the field's response): 22 s on 16 vCPUs (AMD EPYC).", "pydefect, finite-size charge corrections, 13 runs: 2 to 3 s each on 4 vCPUs (AMD EPYC), summing to 30 s.", "Its runs, timed or not, include those on the perfect crystal, and the semilocal search for the defect's structures."]}}